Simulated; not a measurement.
{"formula": "Sc2HfCo", "space_group": "Cmcm", "property": "plasma frequency and Fermi velocity", "method": {"name": "r²SCAN", "program": "The DFT code and BoltzTraP2 26.3.1", "known_error": "In our tests on 28 metals, its plasma frequencies missed the measured ones by 13% in the median and were mostly too high, most of all in the magnets Fe and FeSn, at 1.7 and 2.6 times the measured."}, "notes": ["BoltzTraP2 interpolated the bands from 126 irreducible k-points. The sums over the Fermi surface are at 300 K, without spin–orbit coupling. The plasma frequency is Drude's, unscreened. All electrons are taken to have one mean free path λ, which isn't calculated. Correlations that make electrons heavier are left out.", "These are the figures of the magnetic order that is given, and can change much with that order.", "The remaining notes are on the crystal's structure and ground state.", "r²SCAN puts the magnetic metals Cr, Fe and Co too low in energy beside many of their compounds, so one that has been made can seem unstable, most of all where that element is among its competing phases."], "caution": "The crystal's structure or ground state is in some doubt; see the notes after the results.", "values": {"plasma_frequency_eV": 2.06, "rms_fermi_velocity_1e5_m_per_s": 2.3, "resistivity_times_mean_free_path_1e-16_ohm_m2": 29.8, "lowest_plasma_frequency_eV": 1.07, "highest_plasma_frequency_eV": 2.98, "resistivity_times_mean_free_path_along_best_axis_1e-16_ohm_m2": 15.1, "resistivity_times_mean_free_path_along_worst_axis_1e-16_ohm_m2": 84.6}, "structure": {"cell": {"a": 3.265, "b": 10.971, "c": 8.86}, "sites": [["Sc", "8f", 0, 0.1367, 0.0693], ["Hf", "4c", 0, 0.4269, 0.25], ["Co", "4c", 0, 0.7544, 0.25]], "relaxed_in": "r²SCAN", "starting_structure": "a calculated one from the Alexandria database"}, "ground_state": {"method": "r²SCAN", "program": "dft", "energy_above_hull_meV_per_atom": 90, "magnetic_order": "antiferromagnetic", "kind_of_order_is_decided_in_this_method": false}, "notes_on_the_results": {"notes": ["The plasma frequency is 2.98 eV along a, 1.67 along b and 1.07 along c, with a root mean square of 2.06. On their own k-mesh, these sums have 0.61 states per eV and atom at the Fermi level.", "The resistivity times λ is 15.1 × 10⁻¹⁶ Ω m² along a, 44.3 along b and 84.6 along c, with a harmonic mean of 29.8.", "The remaining notes are on the crystal's structure and ground state.", "The magnetic order is undecided, since the lowest states are too close to rank with confidence. DFT often gives a metal weak moments that the real one lacks, so this one's may not be real."]}, "run_times": {"this_property": ["r²SCAN single point with band energies, 3 runs (16 atoms, 320 k-points, spin-polarised): from 65 s (bands at 56 k-points) to 1.9 min (bands at 320 k-points) on 16 vCPUs (AMD EPYC), summing to 4.2 min.", "BoltzTraP2, band interpolation and Boltzmann transport, 2 runs (16 atoms, 28 bands): 6 s (56 irreducible k-points) and 7 s (126 irreducible k-points) on 4 vCPUs (AMD EPYC).", "Together these used 68 vCPU-minutes."]}}